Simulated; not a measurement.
{"formula": "BaMn3(PO4)3", "space_group": "Imma", "property": "surface energy and band edges", "of": {"face": "(1 1 0)", "termination": "half a plane of Mn, with O at 0.68 Å beneath it as cut"}, "method": {"name": "r²SCAN on a slab, with HSE06 for the band edges that are marked so", "program": "dft", "known_error": "Magnets with a gap are untested, and on ten faces of other crystals ionisation energies were on average 0.8 eV too low in r²SCAN and 0.4 eV off in HSE06, and up to 1.7 and 1.1 too low."}, "notes": ["The slab was started in the crystal's magnetic order, and no other was tried at the face.", "The band edges given are the crystal's own.", "The surface stress is rough: in our test on one face of a metal, it went from 0.8 to 1.9 N/m with the mesh and the thickness.", "The moments are sizes, for each element's outermost atoms, however deep those lie. Each is within a sphere whose radius is about 0.4 of its atom's shortest bond, so a change in that bond at the face changes the value by that alone.", "The cut leaves half of one plane on each side, and a face that ends in a whole plane can have very different values.", "The cut breaks 8.6 Mn–O (1.98 to 2.22 Å) and 3.4 Ba–O (2.78 Å) bonds per nm², for the two new faces together.", "The slab's atoms weren't shaken in DFT, so any distortion that orders the orbitals at the face may have been missed. In our tests with a U on six faces whose ions have a choice of orbitals, shaking lowered two surface energies, by 12 and 23%.", "The slab is bare and stoichiometric. A learned potential (PET-OMat) chose its cut and starting positions, from which r²SCAN relaxed it, with its middle held. A reconstruction may have been missed.", "The remaining notes are on the crystal's structure and ground state.", "r²SCAN can choose the wrong magnetic order, or give one to a crystal that really has none."], "caution": "Some of these results are doubtful; see the notes after them.", "values": {"surface_energy_J_per_m2": 0.65, "ionisation_energy_eV": 5.11, "electron_affinity_eV": 4.95, "ionisation_energy_hse06_eV": 6.27, "electron_affinity_hse06_eV": 5.0, "work_function_eV": 4.87, "gap_at_face_eV": 0.0, "tensile_surface_stress_averaged_over_directions_N_per_m": 0.5, "outer_atoms_move_out_from_slab_middle_A": {"Mn": -0.77}, "moment_within_spheres_of_topmost_atoms_μB": {"Mn": 3.88}, "their_moment_within_spheres_in_the_crystal_μB": {"Mn": 3.57}}, "structure": {"cell": {"a": 10.431, "b": 13.907, "c": 6.717}, "sites": [["Ba", "4e", 0, 0.25, 0.3884], ["Mn", "4a", 0, 0, 0], ["Mn", "8g", 0.25, 0.6319, 0.25], ["P", "4e", 0, 0.25, 0.9008], ["P", "8g", 0.25, 0.0702, 0.25], ["O", "8h", 0, 0.1593, 0.0279], ["O", "8i", 0.1185, 0.25, 0.7593], ["O", "16j", 0.1385, 0.003, 0.7993], ["O", "16j", 0.212, 0.1305, 0.4293]], "relaxed_in": "r²SCAN", "starting_structure": "a measured one from the Crystallography Open Database", "slab": {"atoms": 228, "thickness_A": 25.0, "surface_cell": {"a": 6.72, "b": 17.38, "gamma": 90.0}}}, "ground_state": {"method": "r²SCAN", "program": "dft", "energy_above_hull_meV_per_atom": 0, "magnetic_order": "antiferromagnetic"}, "notes_on_the_results": {"notes": ["The slab has no gap. That may be because its faces have states of their own, but also because its d or f electrons have filled other orbitals than in the crystal, so all its values are doubtful.", "HSE06 was run on a mesh that is coarse for a slab with no gap, so its band edges are less sure.", "In r²SCAN+U (U = 1.7 eV on Mn) the crystal has a gap of 0.34 eV. Here it's relaxed and cut without the U, which our slabs keep only for closed shells, or for magnets with a clear gap. The slab's d or f electrons may still have settled in other orbitals than the crystal's, which isn't checked directly.", "Another cut of this face, which the learned potential puts about as low or lower, wasn't calculated to the end or failed a check.", "The remaining notes are on the crystal's structure and ground state.", "Without a U, the gap in r²SCAN of a compound with moments on an open d shell can be several times too narrow."]}, "run_times": {"this_property": ["The learned potential PET-OMat, first guess at the structure, which DFT may not use (76 atoms): 18 s on 4 vCPUs (AMD EPYC).", "The learned potential PET-OMat, screening and relaxations of candidate slabs, 6 runs: from 9 s (at most 96 atoms) to 14 min (at most 200 atoms, 5 faces) on 16 vCPUs, summing to 30 min.", "r²SCAN relaxation in a fixed cell, 5 runs (spin-polarised, cell with vacuum): from 4.0 min (76 atoms, 12 k-points, 7 steps) to 21 min (152 atoms, 8 k-points, 7 steps) on 16 vCPUs, summing to 54 min.", "r²SCAN relaxation in a fixed cell, 4 runs (spin-polarised, cell with vacuum): from 10 min (152 atoms, 24 k-points, 5 steps) to 26 min (228 atoms, 18 k-points, 11 steps) on 32 vCPUs, summing to 67 min.", "r²SCAN single point, 12 runs (spin-polarised): from 53 s (76 atoms, 50 k-points) to 26 min (152 atoms, 24 k-points, cell with vacuum) on 16 vCPUs (Intel Xeon), summing to 77 min.", "r²SCAN single point, 6 runs (spin-polarised, cell with vacuum): from 13 min (152 atoms, 36 k-points) to 39 min (228 atoms, 36 k-points) on 32 vCPUs, summing to 2.2 h.", "HSE06 single point with band energies (76 atoms, 4 k-points, bands at 2 k-points, spin-polarised): 1.9 min on 32 vCPUs (Intel Xeon).", "r²SCAN single point with band energies, 2 runs (76 atoms, bands at 1 k-point, spin-polarised): 23 s (12 k-points) and 34 s (45 k-points) on 16 vCPUs (Intel Xeon).", "HSE06 single point (76 atoms, 6 k-points, spin-polarised, cell with vacuum): 14 min on 16 vCPUs (Intel Xeon).", "HSE06 single point, 2 runs (152 atoms, spin-polarised, cell with vacuum): 19 min (4 k-points) and 26 min (6 k-points) on 32 vCPUs (Intel Xeon).", "Together these used 177 vCPU-hours.", "These runs were for 5 cuts of its faces together."]}}